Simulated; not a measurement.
{"formula": "CaZrFe2Si2C", "space_group": "Cm", "property": "magnetic ground state among collinear orders", "method": {"name": "r²SCAN", "program": "dft", "known_error": "On metals of V to Ni other than oxides and halides in our tests, it told rightly whether a magnet has a net moment or is an antiferromagnet in 82 of 96, made strong magnets' net moments 14% too large on average, and gave moments to 13 of 22 that have no magnetic order. Its competing phases and elements may have used any of our builds. Put on one zero, their energies agreed within 0.13 meV per atom in nine of ten, but about one magnetic run in fifty ended in another state."}, "notes": ["The moments are spins alone, and a site's is that within a sphere whose radius is about 0.4 of its atom's shortest bond.", "A label such as Fe1 counts that element's sites, in the structure's order.", "r²SCAN puts the magnetic metals Cr, Fe and Co too low in energy beside many of their compounds, so one that has been made can seem unstable, most of all where that element is among its competing phases.", "Plain r²SCAN's moments in the antiferromagnetic metals that we tested were about right where the measured ones are large, but 1 to 2 μB too high where those are about 2 μB or less. Plain r²SCAN also gives moments, small or large, to many metals that have no magnetic order."], "caution": "Some of these results are doubtful; see the notes after them.", "structure": {"cell": {"a": 10.487, "b": 3.84, "c": 6.652, "beta": 129.39}, "sites": [["Ca", "2a", 0, 0, 0], ["Zr", "2a", 0.1223, 0, 0.5846], ["Fe", "2a", 0.3627, 0, 0.1974], ["Fe", "2a", 0.7698, 0, 0.3972], ["Si", "2a", 0.41, 0, 0.5872], ["Si", "2a", 0.7168, 0, -0.0062], ["C", "2a", 0.5745, 0, 0.3275]], "relaxed_in": "r²SCAN", "starting_structure": "a calculated one from the Open Quantum Materials Database"}, "values": {"magnetic_order": "antiferromagnetic", "kind_of_order_is_decided_in_this_method": true, "net_moment_μB_per_formula_unit": 0.0, "site_moments_μB": {"Fe1": [1.5, -1.5], "Fe2": [1.34, -1.34]}, "list_of_orders": [{"order": "the ground state's order (spins opposed in half of the Fe1–Fe2 pairs at 2.84 Å, all at 3.58 Å, none at 5.00 Å and half of the Fe1–Fe1 pairs at 5.58 Å)", "energy_meV_per_magnetic_atom": -29}, {"order": "spins opposed in half of the Fe1–Fe2 pairs at 2.84 Å, all at 3.58 Å, all at 5.00 Å and half of the Fe1–Fe1 pairs at 5.58 Å", "energy_meV_per_magnetic_atom": -17.7}, {"order": "spins opposed in all of the Fe1–Fe2 pairs at 2.84 Å, all at 3.58 Å, none at 5.00 Å and half of the Fe1–Fe1 pairs at 5.58 Å", "energy_meV_per_magnetic_atom": -8.3}, {"order": "spins opposed in all of the Fe1–Fe2 pairs at 2.84 Å, all at 3.58 Å, all at 5.00 Å and none of the Fe1–Fe1 pairs at 5.58 Å", "energy_meV_per_magnetic_atom": 0}]}, "ground_state": {"method": "r²SCAN", "program": "dft", "energy_above_hull_meV_per_atom": 128}, "notes_on_the_results": {"notes": ["By their coarse meshes of k-points, the list's energies can be several meV off.", "Spins are opposed in half of the Fe1–Fe2 pairs at 2.84 Å and in all at 3.58 Å. The spins form (110) layers 1.4 to 2.1 Å apart, two up and two down.", "This is the lowest state found from 29 collinear starts. The list's distances and energies, per Fe, are from rougher runs with fewer k-points, on one structure close to the final one. With the two compared states relaxed and with the full k-points, this state lies 31 meV per Fe below the state without moments. The list leaves out further states, from +11.8 up.", "In its magnetic order, a distortion shifts atoms by up to 0.01 Å, which is averaged out in the structure that is given."]}}